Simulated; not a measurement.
{"formula": "C13H6CrO5", "space_group": "P-1", "property": "band gap", "method": {"name": "HSE06, without phonons or spin–orbit coupling, but for the values that name the coupling", "program": "dft", "known_error": ""}, "notes": ["Coordinates of k are in the reciprocal axes of the conventional cell."], "values": {"band_gap_eV": 1.97, "gap_type": "indirect", "valence_top_at": "zone-boundary point k = (0, 0.5, 0.5)", "conduction_bottom_at": "zone-boundary point k = (0.5, 0, 0.5)", "least_direct_gap_eV": 2.01, "least_direct_gap_at": "zone-boundary point k = (0.5, 0, 0.5)", "band_gap_with_spin_orbit_eV": 1.97}, "structure": {"cell": {"a": 6.978, "b": 7.518, "c": 10.754, "alpha": 86.71, "beta": 71.78, "gamma": 86.73}, "sites": [["Cr", "2i", 0.0687, 0.3875, 0.2324], ["H", "2i", 0.0574, 0.8838, 0.9208], ["H", "2i", 0.0694, 0.7005, 0.4794], ["H", "2i", 0.337, 0.6862, 0.7928], ["H", "2i", 0.3476, 0.5961, 0.5708], ["H", "2i", 0.4594, 0.0634, 0.6309], ["H", "2i", 0.4537, 0.16, 0.8486], ["C", "2i", 0.0474, 0.3892, 0.7836], ["C", "2i", 0.0631, 0.8466, 0.824], ["C", "2i", 0.073, 0.7429, 0.573], ["C", "2i", 0.0913, 0.1487, 0.352], ["C", "2i", 0.0954, 0.0947, 0.227], ["C", "2i", 0.222, 0.7374, 0.7508], ["C", "2i", 0.227, 0.6851, 0.6249], ["C", "2i", 0.233, 0.419, 0.0632], ["C", "2i", 0.2631, 0.1002, 0.403], ["C", "2i", 0.2611, 0.483, 0.2878], ["C", "2i", 0.2671, 0.9812, 0.1492], ["C", "2i", 0.423, 0.9795, 0.3262], ["C", "2i", 0.4258, 0.9269, 0.2083], ["O", "2i", 0.1223, 0.2516, 0.7954], ["O", "2i", 0.2688, 0.1603, 0.5053], ["O", "2i", 0.2729, 0.9298, 0.0419], ["O", "2i", 0.3356, 0.4397, 0.9566], ["O", "2i", 0.383, 0.5372, 0.3264]], "relaxed_in": "r²SCAN+rVV10", "starting_structure": "a measured one from the Crystallography Open Database"}, "ground_state": {"method": "r²SCAN+rVV10", "program": "dft", "energy_above_hull_meV_per_atom": 391, "band_gap_eV": 1.2, "magnetic_order": "none"}, "notes_on_the_results": {"notes": ["Spin–orbit coupling doesn't change the gap in r²SCAN on this structure, and so is taken not to change HSE06's.", "The remaining notes are on the crystal's structure and ground state.", "Its volume ends 7% smaller than in the measured structure from which it began. The calculation leaves out thermal and zero-point expansion."]}, "run_times": {"this_property": ["HSE06 single point with band energies (50 atoms, 24 k-points, bands at 4 k-points): 84 s on 32 vCPUs (Intel Xeon).", "r²SCAN single point, 2 runs (50 atoms): 7 s (24 k-points) and 22 s (90 k-points) on 16 vCPUs (AMD EPYC).", "r²SCAN single point with band energies, 2 runs (50 atoms, 24 k-points): 9 s (bands at 30 k-points) and 19 s (bands at 82 k-points) on 16 vCPUs (AMD EPYC).", "r²SCAN+SOC single point with band energies (50 atoms, 24 k-points, with a search for the band edges over many further k-points): 28 s on 16 vCPUs (AMD EPYC).", "Together these used 67 vCPU-minutes.", "Of these, the runs added for a study of the band edges with spin–orbit coupling (methods run: r²SCAN, r²SCAN+SOC) used 23 vCPU-minutes.", "A calculation may also rest on runs that weren't added for it."]}}